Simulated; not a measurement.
{"formula": "Ca3(PO4)2", "space_group": "R-3m", "property": "effective masses", "method": {"name": "r²SCAN without spin–orbit coupling or phonons, as the bare bands' conductivity masses, averaged over each edge's carriers at 300 K", "program": "The DFT code and BoltzTraP2 26.3.1"}, "notes": ["A carrier's mass is the harmonic mean over directions.", "The distance to the next band is the least at one k-point, among the states within 0.1 eV of the edge.", "Coordinates of k are in the reciprocal axes of the conventional cell.", "The remaining notes are on the crystal's structure and ground state.", "The measured crystal that matches it was made under high pressure, and may be only metastable at normal pressure.", "A real form can lie above another if it is made at high pressure or temperature. DFT can also misrank two forms, as r²SCAN puts rutile above anatase, and hcp Co above bcc.", "The gap in r²SCAN is typically 20 to 30% too narrow, by our tests."], "caution": "Some of these results are doubtful; see the notes after them.", "structure": {"cell": {"a": 5.244, "c": 18.64}, "sites": [["Ca", "3a", 0, 0, 0], ["Ca", "6c", 0, 0, 0.2032], ["P", "6c", 0, 0, 0.4051], ["O", "6c", 0, 0, 0.3233], ["O", "18h", 0.1603, 0.8397, 0.567]], "relaxed_in": "r²SCAN", "starting_structure": "a measured one from the Crystallography Open Database"}, "values": {"electron_mass_mₑ": 1.7, "electron_masses_by_direction_mₑ": {"in the ab plane": 1.9, "along c": 1.4}, "electron_density_of_states_mass_mₑ": 3.3, "effective_density_of_conduction_states_at_300_K_per_cm3": 1.5e+20, "conduction_bottom_at": "zone-boundary point k = (0, 0, 1.5)", "distance_to_the_next_conduction_band_eV": 0.0, "hole_mass_mₑ": 3.4, "hole_masses_by_direction_mₑ": {"in the ab plane": 4.2, "along c": 2.5}, "hole_density_of_states_mass_mₑ": 7.0, "effective_density_of_valence_states_at_300_K_per_cm3": 4.6e+20, "valence_top_at": "zone-boundary point k = (0, 0, 1.5)", "distance_to_the_next_valence_band_eV": 0.0}, "ground_state": {"method": "r²SCAN", "program": "dft", "energy_above_hull_meV_per_atom": 15, "magnetic_order": "none"}, "notes_on_the_results": {"notes": ["Two bands meet at the conduction bottom.", "Two bands meet at the valence top.", "HSE06 puts the conduction bottom at Γ, so the electrons' masses may differ from these.", "HSE06 puts the valence top at Γ, so the holes' masses may differ from these.", "The remaining notes are on the crystal's structure and ground state.", "The crystal lies 15 meV per atom above another structure of this formula, one from the Materials Project in space group R3."], "on_the_method": {"known_error": "We have no test on bands as narrow as its holes', whose masses depend strongly on the functional, and whose real carriers often hop as small polarons, while in our tests the electrons' masses of 12 semiconductors were 8% off HSE06's."}}, "run_times": {"this_property": ["r²SCAN single point with band energies (13 atoms, 108 k-points, bands at 49 k-points): 5 s on 4 vCPUs (AMD EPYC).", "r²SCAN single point with band energies, 4 runs (13 atoms, 108 k-points): from 3 s (bands at 138 k-points) to 6 s (bands at 320 k-points) on 16 vCPUs (AMD EPYC), summing to 19 s.", "BoltzTraP2, band interpolation and Boltzmann transport (13 atoms, 9 bands, 354 irreducible k-points): 6 s on 4 vCPUs (AMD EPYC).", "Together these used 5.8 vCPU-minutes."]}}